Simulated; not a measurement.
{"series": "Capture at the (+2/+1) level of v_C in 4H-SiC, alone and with a neighbouring defect", "what_changes": "the neighbour", "about": "These values are gathered from the members' own records, and the series may have further members that aren't given here. A pair of members is compared in the methods that have both. The methods disagree on it if two put it in opposite orders, each by more than any stated margin, and it's otherwise too close to tell if one is within that margin. Signs are counted likewise. A percentage is null where the mean size is within the margin. Agreement between methods doesn't show that they're right.", "quantities": [{"quantity": "the level above the valence band, in eV", "methods_and_checks": ["DFT, in supercells of 120 to 224 sites, with the screened hybrid HSE06, r²SCAN with 1/ε∞ of exact exchange (DD-r²SCAN), the middle-range hybrid HISS and plain r²SCAN. Each has its own band edges and its own curves, along the line between the two charges' minima. A small v is a vacancy. HSE06's levels passed their lab check, missing 55 measured ones, mostly in Si, Ge and GaN, by 0.13 eV on average (10% of the gap), while HISS's and r²SCAN's failed it. HSE06's differences within a host missed by 0.14 eV, nearly their own mean size, its only three in oxides were about 0.4 eV too shallow, and no gate oxide or silicon nitride was checked."], "members": [{"member": "v_C", "note": "It lies on the quasi-cubic site of C. Its own record has further notes.", "HSE06": 1.67, "DD-r²SCAN": 1.76, "HISS": 2.03}, {"member": "v_C–v_C", "note": "It lies on the hexagonal site of C and the quasi-cubic site of C.", "HSE06": 1.29, "DD-r²SCAN": 1.36, "HISS": 1.6}, {"member": "N_C–v_C", "note": "It lies on the hexagonal site of C and the quasi-cubic site of C. Its own record has further notes.", "HSE06": 1.27, "DD-r²SCAN": 1.51, "r²SCAN": 0.98}, {"member": "O_C–v_C", "note": "It lies on the hexagonal site of C and the quasi-cubic site of C.", "HSE06": 1.29, "DD-r²SCAN": 1.36, "HISS": 1.59}, {"member": "Si_C–v_C", "note": "It lies on the quasi-cubic site of C and the quasi-cubic site of C.", "DD-r²SCAN": 1.31, "HISS": 1.56, "r²SCAN": 0.79}, {"member": "P_C–v_C", "note": "It lies on the hexagonal site of C and the quasi-cubic site of C. Its own record has further notes.", "DD-r²SCAN": 1.18, "HISS": 1.28, "r²SCAN": 0.67}, {"member": "P_Si–v_C", "note": "It lies on the quasi-cubic site of C and the quasi-cubic site of Si. Its own record has further notes.", "HSE06": 0.95, "DD-r²SCAN": 1.16, "HISS": 1.28}, {"member": "S_C–v_C", "note": "It lies on the hexagonal site of C and the quasi-cubic site of C.", "HSE06": 1.51, "DD-r²SCAN": 1.58, "HISS": 1.82}, {"member": "Cl_C–v_C", "note": "It lies on the hexagonal site of C and the hexagonal site of C. Its own record has further notes.", "HSE06": 1.31, "HISS": 1.6, "r²SCAN": 0.93}, {"member": "Ti_Si–v_C", "note": "It lies on the hexagonal site of C and the quasi-cubic site of Si.", "HSE06": 0.88, "DD-r²SCAN": 0.97}, {"member": "Ge_Si–v_C", "note": "It lies on the hexagonal site of Si and the quasi-cubic site of C. Its own record has further notes.", "HISS": 2.01, "r²SCAN": 1.19}, {"member": "As_Si–v_C", "note": "It lies on the hexagonal site of C and the hexagonal site of Si.", "DD-r²SCAN": 1.05, "HISS": 1.2, "r²SCAN": 0.53}]}, {"quantity": "the mean of the two charges' relaxation energies, in eV", "methods_and_checks": ["DFT, in supercells of 120 to 224 sites, with the screened hybrid HSE06, r²SCAN with 1/ε∞ of exact exchange (DD-r²SCAN), the middle-range hybrid HISS and plain r²SCAN. Each has its own band edges and its own curves, along the line between the two charges' minima. A small v is a vacancy. These missed their lab check: 20 in HSE06, mostly in GaN, were too large by 0.17 eV on average (53% of their mean), as an offset and not a factor, though changes within a host were good to 28%."], "members": [{"member": "v_C", "note": "It lies on the quasi-cubic site of C. Its own record has further notes.", "r²SCAN": 0.54}, {"member": "v_C–v_C", "note": "It lies on the hexagonal site of C and the quasi-cubic site of C.", "HISS": 0.6}, {"member": "N_C–v_C", "note": "It lies on the hexagonal site of C and the quasi-cubic site of C. Its own record has further notes.", "HSE06": 0.75, "DD-r²SCAN": 0.78, "HISS": 0.89, "r²SCAN": 0.68}, {"member": "O_C–v_C", "note": "It lies on the hexagonal site of C and the quasi-cubic site of C.", "HSE06": 0.57, "DD-r²SCAN": 0.57, "r²SCAN": 0.53}, {"member": "Si_C–v_C", "note": "It lies on the quasi-cubic site of C and the quasi-cubic site of C.", "HSE06": 0.54, "DD-r²SCAN": 0.54, "HISS": 0.61, "r²SCAN": 0.47}, {"member": "P_C–v_C", "note": "It lies on the hexagonal site of C and the quasi-cubic site of C. Its own record has further notes.", "HSE06": 0.6, "HISS": 0.68}, {"member": "P_Si–v_C", "note": "It lies on the quasi-cubic site of C and the quasi-cubic site of Si. Its own record has further notes."}, {"member": "S_C–v_C", "note": "It lies on the hexagonal site of C and the quasi-cubic site of C.", "HSE06": 0.72, "DD-r²SCAN": 0.73, "HISS": 0.82, "r²SCAN": 0.66}, {"member": "Cl_C–v_C", "note": "It lies on the hexagonal site of C and the hexagonal site of C. Its own record has further notes.", "HSE06": 0.5, "DD-r²SCAN": 0.54}, {"member": "Ti_Si–v_C", "note": "It lies on the hexagonal site of C and the quasi-cubic site of Si.", "HSE06": 0.44, "r²SCAN": 0.41}, {"member": "Ge_Si–v_C", "note": "It lies on the hexagonal site of Si and the quasi-cubic site of C. Its own record has further notes.", "HSE06": 0.56, "DD-r²SCAN": 0.56, "HISS": 0.6, "r²SCAN": 0.52}, {"member": "As_Si–v_C", "note": "It lies on the hexagonal site of C and the hexagonal site of Si.", "r²SCAN": 0.41}]}, {"quantity": "the classical barrier to capturing an electron, in eV, where the level is in the gap and the curves give one under 2.5", "methods_and_checks": ["DFT, in supercells of 120 to 224 sites, with the screened hybrid HSE06, r²SCAN with 1/ε∞ of exact exchange (DD-r²SCAN), the middle-range hybrid HISS and plain r²SCAN. Each has its own band edges and its own curves, along the line between the two charges' minima. A small v is a vacancy. These missed their lab check: half of 16 in HSE06 were 0.12 to 2.3 eV where the measured activation energy is under 0.09, so a high one doesn't show that the real capture is slow."], "members": [{"member": "v_C", "note": "It lies on the quasi-cubic site of C. Its own record has further notes. HSE06's, DD-r²SCAN's, HISS's and r²SCAN's rest on an extended curve."}, {"member": "v_C–v_C", "note": "It lies on the hexagonal site of C and the quasi-cubic site of C. HSE06's, DD-r²SCAN's, HISS's and r²SCAN's rest on an extended curve."}, {"member": "N_C–v_C", "note": "It lies on the hexagonal site of C and the quasi-cubic site of C. Its own record has further notes. HSE06's is not found, as the level stops moving."}, {"member": "O_C–v_C", "note": "It lies on the hexagonal site of C and the quasi-cubic site of C. HSE06's, DD-r²SCAN's, HISS's and r²SCAN's rest on an extended curve."}, {"member": "Si_C–v_C", "note": "It lies on the quasi-cubic site of C and the quasi-cubic site of C. HSE06's is 1.1 to 1.7, by where the extension begins. r²SCAN's rests on an extended curve."}, {"member": "P_C–v_C", "note": "It lies on the hexagonal site of C and the quasi-cubic site of C. Its own record has further notes. HSE06's, DD-r²SCAN's, HISS's and r²SCAN's rest on an extended curve."}, {"member": "P_Si–v_C", "note": "It lies on the quasi-cubic site of C and the quasi-cubic site of Si. Its own record has further notes."}, {"member": "S_C–v_C", "note": "It lies on the hexagonal site of C and the quasi-cubic site of C. HSE06's, DD-r²SCAN's, HISS's and r²SCAN's rest on an extended curve."}, {"member": "Cl_C–v_C", "note": "It lies on the hexagonal site of C and the hexagonal site of C. Its own record has further notes. HSE06's rests on an extended curve."}, {"member": "Ti_Si–v_C", "note": "It lies on the hexagonal site of C and the quasi-cubic site of Si. HSE06's and r²SCAN's rest on an extended curve."}, {"member": "Ge_Si–v_C", "note": "It lies on the hexagonal site of Si and the quasi-cubic site of C. Its own record has further notes. HSE06's and HISS's rest on an extended curve."}, {"member": "As_Si–v_C", "note": "It lies on the hexagonal site of C and the hexagonal site of Si. HSE06's is over 2.5."}]}, {"quantity": "the classical barrier to capturing a hole, in eV, where the level is in the gap and the curves give one under 2.5", "methods_and_checks": ["DFT, in supercells of 120 to 224 sites, with the screened hybrid HSE06, r²SCAN with 1/ε∞ of exact exchange (DD-r²SCAN), the middle-range hybrid HISS and plain r²SCAN. Each has its own band edges and its own curves, along the line between the two charges' minima. A small v is a vacancy. These missed their lab check: half of 16 in HSE06 were 0.12 to 2.3 eV where the measured activation energy is under 0.09, so a high one doesn't show that the real capture is slow."], "members": [{"member": "v_C", "note": "It lies on the quasi-cubic site of C. Its own record has further notes."}, {"member": "v_C–v_C", "note": "It lies on the hexagonal site of C and the quasi-cubic site of C."}, {"member": "N_C–v_C", "note": "It lies on the hexagonal site of C and the quasi-cubic site of C. Its own record has further notes.", "r²SCAN": 0.04}, {"member": "O_C–v_C", "note": "It lies on the hexagonal site of C and the quasi-cubic site of C.", "r²SCAN": 0.09}, {"member": "Si_C–v_C", "note": "It lies on the quasi-cubic site of C and the quasi-cubic site of C.", "r²SCAN": 0.08}, {"member": "P_C–v_C", "note": "It lies on the hexagonal site of C and the quasi-cubic site of C. Its own record has further notes.", "HSE06": 0.07, "r²SCAN": 0.01}, {"member": "P_Si–v_C", "note": "It lies on the quasi-cubic site of C and the quasi-cubic site of Si. Its own record has further notes.", "r²SCAN": 0.03}, {"member": "S_C–v_C", "note": "It lies on the hexagonal site of C and the quasi-cubic site of C."}, {"member": "Cl_C–v_C", "note": "It lies on the hexagonal site of C and the hexagonal site of C. Its own record has further notes."}, {"member": "Ti_Si–v_C", "note": "It lies on the hexagonal site of C and the quasi-cubic site of Si.", "r²SCAN": 0.0}, {"member": "Ge_Si–v_C", "note": "It lies on the hexagonal site of Si and the quasi-cubic site of C. Its own record has further notes."}, {"member": "As_Si–v_C", "note": "It lies on the hexagonal site of C and the hexagonal site of Si.", "r²SCAN": 0.01}]}]}